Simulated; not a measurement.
{"formula": "Ca3ZrRh4", "space_group": "P4/mmm", "property": "plasma frequency and Fermi velocity", "method": {"name": "r²SCAN", "program": "The DFT code and BoltzTraP2 26.3.1", "known_error": "In our tests on 28 metals, its plasma frequencies missed the measured ones by 13% in the median and were mostly too high, most of all in the magnets Fe and FeSn, at 1.7 and 2.6 times the measured."}, "notes": ["BoltzTraP2 interpolated the bands from 360 irreducible k-points. The sums over the Fermi surface are at 300 K, without spin–orbit coupling. The plasma frequency is Drude's, unscreened. All electrons are taken to have one mean free path λ, which isn't calculated. Correlations that make electrons heavier are left out."], "structure": {"cell": {"a": 3.323, "c": 13.844}, "sites": [["Ca", "1a", 0, 0, 0], ["Ca", "2g", 0, 0, 0.2499], ["Zr", "1b", 0, 0, 0.5], ["Rh", "2h", 0.5, 0.5, 0.1266], ["Rh", "2h", 0.5, 0.5, 0.3933]], "relaxed_in": "r²SCAN", "starting_structure": "a calculated one from the Alexandria database"}, "values": {"plasma_frequency_eV": 4.85, "rms_fermi_velocity_1e5_m_per_s": 6.47, "resistivity_times_mean_free_path_1e-16_ohm_m2": 14.9, "lowest_plasma_frequency_eV": 4.8, "highest_plasma_frequency_eV": 4.95, "resistivity_times_mean_free_path_along_best_axis_1e-16_ohm_m2": 14.7, "resistivity_times_mean_free_path_along_worst_axis_1e-16_ohm_m2": 15.4}, "ground_state": {"method": "r²SCAN", "program": "dft", "energy_above_hull_meV_per_atom": 59, "magnetic_order": "none"}, "notes_on_the_results": {"notes": ["The plasma frequency is 4.80 eV in the ab plane and 4.95 along c, with a root mean square of 4.85. On their own k-mesh, these sums have 0.41 states per eV and atom at the Fermi level.", "The resistivity times λ is 14.7 × 10⁻¹⁶ Ω m² in the ab plane and 15.4 along c, with a harmonic mean of 14.9."]}, "run_times": {"this_property": ["r²SCAN single point with band energies, 2 runs (8 atoms, 288 k-points): 16 s (bands at 63 k-points) and 20 s (bands at 144 k-points) on 4 vCPUs (AMD EPYC).", "r²SCAN single point with band energies, 3 runs (8 atoms, 288 k-points): from 8 s to 15 s (both of those: bands at 320 k-points) on 16 vCPUs, summing to 34 s.", "BoltzTraP2, band interpolation and Boltzmann transport, 3 runs (8 atoms): from 11 s (9 bands, 63 irreducible k-points) to 13 s (9 bands, 144 irreducible k-points) on 4 vCPUs (Intel Xeon), summing to 36 s.", "Together these used 14 vCPU-minutes."]}}